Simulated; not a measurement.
{"formula": "Ti8ON4", "space_group": "P-4m2", "property": "band gap", "method": {"name": "HSE06, without phonons or spin–orbit coupling", "program": "dft", "known_error": "In our tests HSE06 closed several narrow gaps, of up to 0.3 eV, and an optical one of 0.75 eV. A zero can also be false where the real crystal has a lower symmetry."}, "notes": ["The calculation keeps the crystal's symmetry, so it could miss a gap that needs orbitals or charges to order, or atoms to pair."], "structure": {"cell": {"a": 4.19, "c": 8.52}, "sites": [["Ti", "2e", 0, 0, 0.2495], ["Ti", "2f", 0.5, 0.5, 0.2566], ["Ti", "2g", 0, 0.5, 0.0122], ["Ti", "2g", 0, 0.5, 0.484], ["O", "1a", 0, 0, 0], ["N", "1c", 0.5, 0.5, 0.5], ["N", "1d", 0, 0, 0.5], ["N", "2g", 0, 0.5, 0.2497]], "relaxed_in": "r²SCAN", "starting_structure": "a calculated one, made by putting other elements into a structure from the Materials Project or the Crystallography Open Database and relaxing it with the learned potential PET-OMat"}, "values": {"band_gap_eV": 0.0}, "ground_state": {"method": "r²SCAN", "program": "dft", "energy_above_hull_meV_per_atom": 53, "band_gap_eV": 0.0, "magnetic_order": "none"}, "run_times": {"this_property": ["HSE06 single point with band energies (13 atoms, 128 k-points, bands at 5 k-points): 1.9 min on 16 vCPUs (AMD EPYC).", "HSE06 single point (13 atoms, 128 k-points): 43 s on 16 vCPUs (AMD EPYC).", "Together these used 41 vCPU-minutes."]}}